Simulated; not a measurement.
{"formula": "PrMo6Se8", "space_group": "R-3", "property": "plasma frequency and Fermi velocity", "method": {"name": "r²SCAN", "program": "Our DFT code and BoltzTraP2 26.3.1", "known_error": "In our tests on 28 metals, its plasma frequencies missed the measured ones by 13% in the median and were mostly too high, most of all in the magnets Fe and FeSn, at 1.7 and 2.6 times the measured."}, "notes": ["BoltzTraP2 interpolated the bands from 342 irreducible k-points. The sums over the Fermi surface are at 300 K, without spin–orbit coupling. The plasma frequency is Drude's, unscreened. All electrons are taken to have one mean free path λ, which isn't calculated. Correlations that make electrons heavier are left out.", "The remaining notes are on the crystal's structure and ground state.", "Pr is calculated as trivalent, with its 4f electrons held in the core, so their moment and levels are left out. Its PAW file is pslibrary's, regenerated with an added f projector that was set by agreement with VASP."], "structure": {"cell": {"a": 9.557, "c": 12.025}, "sites": [["Pr", "3a", 0, 0, 0], ["Mo", "18f", 0.0151, 0.1676, 0.4081], ["Se", "6c", 0, 0, 0.2422], ["Se", "18f", 0.0013, 0.6286, 0.7492]], "relaxed_in": "r²SCAN", "starting_structure": "a calculated one from the Materials Project"}, "values": {"plasma_frequency_eV": 1.18, "rms_fermi_velocity_1e5_m_per_s": 1.36, "resistivity_times_mean_free_path_1e-16_ohm_m2": 52.5, "lowest_plasma_frequency_eV": 0.86, "highest_plasma_frequency_eV": 1.64, "resistivity_times_mean_free_path_along_best_axis_1e-16_ohm_m2": 27.9, "resistivity_times_mean_free_path_along_worst_axis_1e-16_ohm_m2": 93.7}, "ground_state": {"method": "r²SCAN", "program": "our DFT code", "energy_above_hull_meV_per_atom": 0, "magnetic_order_without_4f_moments": "none"}, "notes_on_the_results": {"notes": ["The plasma frequency is 0.86 eV in the ab plane and 1.64 along c, with a root mean square of 1.18. On their own k-mesh, these sums have 0.61 states per eV and atom at the Fermi level.", "The resistivity times λ is 93.7 × 10⁻¹⁶ Ω m² in the ab plane and 27.9 along c, with a harmonic mean of 52.5.", "The remaining notes are on the crystal's structure and ground state.", "The ground state's Fermi level lies about 0.2 eV below a gap of about 0.9 eV, with 1 hole between them for every 15 atoms."]}, "run_times": {"this_property": ["Our DFT code, r²SCAN single point with band energies, 5 runs (15 atoms, 128 k-points): from 12 s (bands at 46 k-points) to 41 s (bands at 320 k-points) on 16 vCPUs (AMD EPYC), summing to 2.1 min.", "BoltzTraP2, band interpolation and Boltzmann transport, 3 runs (15 atoms): from 2 s (2 bands, 46 irreducible k-points) to 3 s (3 bands, 342 irreducible k-points) on 4 vCPUs (AMD EPYC), summing to 7 s.", "Together these used 35 vCPU-minutes."]}}